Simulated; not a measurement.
{"material": "amorphous Ca₀.₈Si₀.₂O₁.₂ on GaN", "family": "amorphous insulators on GaN and silicon carbide", "design": {"channel": "GaN", "host": "Ca", "guest": "Si", "share": 0.2, "nitrogen": 0}, "what": "one cell of amorphous Ca₀.₈Si₀.₂O₁.₂", "formula": "Ca40O60Si10", "method": "Quenched from the melt with the learned potential PET-MAD, which also gave the vibrations, and relaxed with its cell in r²SCAN (our DFT code). The gap with vibrations is from one snapshot, so its difference from the gap at rest is noisy. A gap is at Γ. It passes over one filled level for every 20 anions, and up to as many empty ones that are spread over fewer than ten atoms. Our DFT code is version 0.2.0, and VASP is version 6.6.1, in our patched build r10. PET-MAD gives forces in two ways, as the gradient of its energy and by a quicker direct prediction, which needn't agree with it. This cell was quenched with the gradient, and the glasses in the method's own check against measurements with the direct forces. The optical permittivity is from r²SCAN in VASP.", "check_against_measurements": {"summary": "Barriers for holes were compared with 18 photoemission values from three groups, mostly of simple oxides on GaN. A change of insulator within one group's values was 0.63 eV off, against 1.03 eV for predicting no change, but among the metal oxides alone it was hardly better than predicting no change. Barriers for electrons failed the same check (1.6 eV off, no better than no change), and oxynitrides, the interface's own dipole and the other properties are unchecked.", "properties": {"barrier for holes": {"bar": "missed, with an error in a change of 0.63 eV, where 0.5 was allowed and predicting no change gives 1.03", "least_change_taken_as_resolved": "0.65 eV"}}, "failed": {"barrier for electrons": "an error in a change of 1.63 eV, against a bar of 0.50 and 1.60 for predicting no change"}}, "known_limit": "Against 12 measured cases on GaN and SiC, ten of this method's conduction edges were within about 0.8 eV, as often high as low. MgO's was about 3 eV too low, and that of an oxide of Al and Ti 1.5 eV too high. So a change in the barrier for electrons between insulators was no better than predicting none.", "caveats": ["By our own rule, a cell is partly crystallised if its cations' strongest Bragg peak is over half a perfect crystal's. Glassy ones have 0.15 to 0.4 of it, and some lie between.", "The hybrid's gaps of these glasses can miss those of real films by about 2 eV either way. Silica's is 9.9 eV against a measured 8.9 (Afanas'ev and Stesmans, 2000), and MgO's barriers on GaN are 2.3 eV for holes and 0.1 for electrons, against a measured 1.2 and 2.8 (Supardan and colleagues, 2019)."], "quench_ps": 13.8, "partly_crystallised": false, "density_g_cm3": 2.956, "optical_permittivity_zz": 3.026, "gap_ev": {"r2scan": 3.836, "hse06": 4.825, "dielectric_dependent_pbe0": 6.272, "dielectric_dependent_pbe0_with_vibrations": 5.995}, "cations": {"Ca": {"anions_around": 5.775, "median_bond_angstrom": 2.382}, "Si": {"anions_around": 4.0, "median_bond_angstrom": 1.64}}, "largest_force_left_ev_angstrom": 0.046, "structure_from_learned_potential": {"lattice_angstrom": [[11.697, 0.0, 0.0], [0.0, 11.697, 0.0], [0.0, 0.0, 11.697]], "sites_fractional": [["O", 0.663, 0.7791, 0.6536], ["Ca", 0.9283, 0.8833, 0.9461], ["O", 0.4353, 0.2545, 0.2636], ["O", 0.9018, 0.7634, 0.3667], ["O", 0.433, 0.9109, 0.3542], ["Ca", 0.8734, 0.4129, 0.6726], ["Ca", 0.0201, 0.05, 0.2284], ["Ca", 0.248, 0.6021, 0.3066], ["Ca", 0.6873, 0.1345, 0.5697], ["O", 0.2352, 0.2683, 0.0644], ["Ca", 0.4541, 0.095, 0.4241], ["O", 0.4832, 0.2524, 0.7657], ["O", 0.007, 0.8516, 0.1251], ["O", 0.5715, 0.5753, 0.6618], ["O", 0.9006, 0.0979, 0.5609], ["Si", 0.8421, 0.495, 0.1799], ["Ca", 0.1153, 0.4637, 0.5052], ["O", 0.6425, 0.6675, 0.4651], ["Si", 0.461, 0.8143, 0.2572], ["O", 0.2972, 0.0838, 0.8163], ["Ca", 0.8023, 0.3451, 0.9243], ["Ca", 0.8528, 0.9379, 0.4759], ["Ca", 0.6298, 0.3288, 0.239], ["O", 0.4946, 0.4474, 0.3671], ["O", 0.1844, 0.8654, 0.6623], ["O", 0.2307, 0.9999, 0.0138], ["Si", 0.0322, 0.7689, 0.4188], ["Ca", 0.4499, 0.5989, 0.4973], ["O", 0.3842, 0.2741, 0.478], ["O", 0.7127, 0.2063, 0.3752], ["Ca", 0.5802, 0.9171, 0.047], ["Ca", 0.3555, 0.7014, 0.0039], ["O", 0.0474, 0.7078, 0.9047], ["O", 0.8173, 0.6174, 0.1113], ["O", 0.745, 0.9807, 0.7018], ["Ca", 0.0317, 0.6572, 0.0929], ["O", 0.2941, 0.6656, 0.8176], ["Ca", 0.2439, 0.9056, 0.4328], ["O", 0.1453, 0.2844, 0.5985], ["O", 0.5367, 0.6409, 0.9623], ["Ca", 0.3273, 0.4198, 0.1318], ["O", 0.0427, 0.9001, 0.468], ["O", 0.977, 0.5027, 0.2162], ["O", 0.0233, 0.0037, 0.821], ["Ca", 0.3344, 0.2132, 0.6542], ["Ca", 0.5567, 0.8633, 0.5058], ["Ca", 0.5956, 0.6018, 0.268], ["Ca", 0.2011, 0.5223, 0.881], ["O", 0.7525, 0.4908, 0.2877], ["O", 0.743, 0.1624, 0.9044], ["O", 0.9336, 0.4185, 0.4952], ["Ca", 0.0811, 0.0202, 0.6275], ["O", 0.0872, 0.4785, 0.7081], ["Ca", 0.9483, 0.648, 0.7499], ["Ca", 0.3279, 0.1237, 0.1529], ["O", 0.5311, 0.4748, 0.1256], ["O", 0.7988, 0.5957, 0.6163], ["Si", 0.6738, 0.647, 0.5996], ["Si", 0.3393, 0.0063, 0.9255], ["O", 0.0379, 0.2194, 0.3165], ["O", 0.0401, 0.6665, 0.5138], ["Si", 0.3967, 0.3495, 0.3627], ["Si", 0.7107, 0.8615, 0.7622], ["Ca", 0.1943, 0.198, 0.4133], ["Ca", 0.2265, 0.686, 0.6321], ["O", 0.5117, 0.0458, 0.5999], ["O", 0.219, 0.3257, 0.8082], ["O", 0.9832, 0.1531, 0.0691], ["O", 0.7399, 0.2798, 0.6816], ["O", 0.6641, 0.997, 0.4167], ["Ca", 0.8705, 0.1258, 0.7581], ["O", 0.63, 0.4433, 0.9202], ["Ca", 0.5884, 0.0977, 0.8139], ["Ca", 0.0405, 0.3146, 0.1582], ["O", 0.3658, 0.8777, 0.8809], ["O", 0.5964, 0.8022, 0.2216], ["Ca", 0.164, 0.8471, 0.8449], ["O", 0.224, 0.5902, 0.0985], ["O", 0.4105, 0.7748, 0.5957], ["O", 0.2147, 0.0319, 0.2795], ["Si", 0.1101, 0.3387, 0.7233], ["Ca", 0.3569, 0.9484, 0.6731], ["O", 0.9984, 0.2777, 0.7808], ["O", 0.8212, 0.3734, 0.1135], ["Ca", 0.8167, 0.8235, 0.1983], ["O", 0.6364, 0.0953, 0.197], ["Ca", 0.4762, 0.724, 0.7739], ["O", 0.8559, 0.5104, 0.8418], ["O", 0.2701, 0.5705, 0.4914], ["O", 0.4474, 0.0726, 0.9851], ["O", 0.2689, 0.3946, 0.3216], ["O", 0.6002, 0.8804, 0.8435], ["Ca", 0.7415, 0.6268, 0.9322], ["Ca", 0.8608, 0.5762, 0.4303], ["Ca", 0.369, 0.2679, 0.9105], ["Ca", 0.8988, 0.2467, 0.4362], ["O", 0.7671, 0.916, 0.0433], ["Ca", 0.1094, 0.1478, 0.9268], ["O", 0.1394, 0.7597, 0.3266], ["Si", 0.5254, 0.5022, 0.9885], ["O", 0.3976, 0.4597, 0.9495], ["O", 0.4218, 0.6897, 0.3091], ["Si", 0.7095, 0.0792, 0.313], ["Ca", 0.5962, 0.3918, 0.7336], ["Ca", 0.1935, 0.8763, 0.165], ["O", 0.8105, 0.7827, 0.8178], ["O", 0.836, 0.025, 0.2848], ["Ca", 0.7965, 0.1028, 0.0713], ["O", 0.3903, 0.8416, 0.1395], ["O", 0.2672, 0.0636, 0.5348]]}, "structure_after_r2scan": {"lattice_angstrom": [[11.932, -0.059, -0.076], [-0.059, 11.288, -0.037], [-0.076, -0.037, 11.861]], "sites_fractional": [["O", 0.657, 0.7739, 0.6613], ["Ca", 0.9312, 0.8869, 0.9533], ["O", 0.4363, 0.2426, 0.272], ["O", 0.9039, 0.7629, 0.3684], ["O", 0.4386, 0.9201, 0.3554], ["Ca", 0.8697, 0.402, 0.6742], ["Ca", 0.0228, 0.0385, 0.2357], ["Ca", 0.2491, 0.6007, 0.3076], ["Ca", 0.6961, 0.1355, 0.5697], ["O", 0.2414, 0.264, 0.0644], ["Ca", 0.4583, 0.1044, 0.433], ["O", 0.4763, 0.2546, 0.7666], ["O", 0.0067, 0.843, 0.1289], ["O", 0.5618, 0.57, 0.6551], ["O", 0.9, 0.1075, 0.5623], ["Si", 0.8346, 0.4839, 0.1729], ["Ca", 0.1037, 0.468, 0.511], ["O", 0.6396, 0.6668, 0.4676], ["Si", 0.463, 0.8218, 0.2568], ["O", 0.2912, 0.0869, 0.8184], ["Ca", 0.7857, 0.3422, 0.9217], ["Ca", 0.8558, 0.9392, 0.478], ["Ca", 0.6262, 0.3222, 0.234], ["O", 0.4929, 0.4519, 0.3583], ["O", 0.1867, 0.8716, 0.6594], ["O", 0.2339, 0.9827, 0.0058], ["Si", 0.0323, 0.7707, 0.4209], ["Ca", 0.4444, 0.5978, 0.4948], ["O", 0.382, 0.288, 0.4797], ["O", 0.7079, 0.2106, 0.3798], ["Ca", 0.591, 0.9266, 0.0487], ["Ca", 0.3592, 0.7105, 0.0002], ["O", 0.0515, 0.7008, 0.9028], ["O", 0.8168, 0.6117, 0.1051], ["O", 0.7489, 0.979, 0.6938], ["Ca", 0.0264, 0.6467, 0.0871], ["O", 0.2925, 0.669, 0.8144], ["Ca", 0.2488, 0.9053, 0.4305], ["O", 0.1426, 0.2824, 0.6026], ["O", 0.5374, 0.6516, 0.963], ["Ca", 0.331, 0.4261, 0.1273], ["O", 0.0448, 0.9088, 0.4651], ["O", 0.9705, 0.4804, 0.1942], ["O", 0.0248, 0.9995, 0.8199], ["Ca", 0.3302, 0.228, 0.6531], ["Ca", 0.5584, 0.8653, 0.5082], ["Ca", 0.5933, 0.6025, 0.2703], ["Ca", 0.192, 0.5323, 0.8826], ["O", 0.7554, 0.4934, 0.2849], ["O", 0.7489, 0.1478, 0.9109], ["O", 0.9266, 0.4157, 0.4974], ["Ca", 0.0855, 0.0308, 0.6255], ["O", 0.0796, 0.4823, 0.708], ["Ca", 0.9438, 0.6464, 0.7523], ["Ca", 0.335, 0.1084, 0.1544], ["O", 0.5305, 0.477, 0.1228], ["O", 0.7886, 0.5874, 0.6188], ["Si", 0.6668, 0.6417, 0.6004], ["Si", 0.3412, 0.0061, 0.9222], ["O", 0.0465, 0.2183, 0.3186], ["O", 0.0367, 0.6689, 0.5184], ["Si", 0.3969, 0.3503, 0.3584], ["Si", 0.713, 0.8622, 0.7624], ["Ca", 0.2014, 0.1996, 0.4089], ["Ca", 0.229, 0.6869, 0.6316], ["O", 0.5209, 0.0468, 0.6024], ["O", 0.2159, 0.3333, 0.8094], ["O", 0.994, 0.1427, 0.0732], ["O", 0.7321, 0.2718, 0.7036], ["O", 0.6722, 0.991, 0.4169], ["Ca", 0.8733, 0.1178, 0.7639], ["O", 0.6218, 0.4466, 0.9178], ["Ca", 0.595, 0.1027, 0.806], ["Ca", 0.0659, 0.3061, 0.159], ["O", 0.3766, 0.8798, 0.8702], ["O", 0.5947, 0.8043, 0.2217], ["Ca", 0.1647, 0.8496, 0.8399], ["O", 0.2232, 0.6035, 0.1003], ["O", 0.4083, 0.7763, 0.5932], ["O", 0.2138, 0.0241, 0.2763], ["Si", 0.1078, 0.3395, 0.7252], ["Ca", 0.359, 0.9551, 0.6716], ["O", 0.0009, 0.273, 0.7813], ["O", 0.7916, 0.3595, 0.1126], ["Ca", 0.8177, 0.8142, 0.1992], ["O", 0.6427, 0.0955, 0.1981], ["Ca", 0.4761, 0.7275, 0.7724], ["O", 0.8489, 0.5079, 0.8411], ["O", 0.2657, 0.5657, 0.4898], ["O", 0.4434, 0.079, 0.9852], ["O", 0.2729, 0.3914, 0.3092], ["O", 0.6092, 0.8874, 0.8452], ["Ca", 0.738, 0.6313, 0.9314], ["Ca", 0.8497, 0.5766, 0.4361], ["Ca", 0.3664, 0.2695, 0.9097], ["Ca", 0.9003, 0.2436, 0.4211], ["O", 0.7744, 0.9142, 0.0514], ["Ca", 0.1135, 0.1441, 0.928], ["O", 0.1369, 0.7559, 0.3323], ["Si", 0.5232, 0.5085, 0.9885], ["O", 0.3951, 0.4695, 0.9516], ["O", 0.4194, 0.6941, 0.3081], ["Si", 0.7107, 0.0796, 0.316], ["Ca", 0.5913, 0.3934, 0.7347], ["Ca", 0.1931, 0.8609, 0.1627], ["O", 0.8134, 0.7858, 0.8189], ["O", 0.8399, 0.0372, 0.2915], ["Ca", 0.8058, 0.112, 0.082], ["O", 0.3933, 0.8542, 0.1412], ["O", 0.2766, 0.069, 0.5323]]}, "run_times": ["r²SCAN and HSE06 on the channel's crystal in our DFT code (4 atoms): 11 s on 16 vCPUs (Intel Xeon).", "melt and quench of the insulator on the channel with PET-MAD, 10 runs (298 atoms): 1,369 to 2,965 s each on 16 vCPUs (AMD EPYC).", "r²SCAN relaxation of the stack in our DFT code, 10 runs (388 atoms): 345 to 1,219 s each on 16 vCPUs (Intel Xeon).", "melt, quench and vibrations of the glass with PET-MAD, on its energy's gradient, 6 runs (110 atoms): 2,086 to 2,393 s each on 4 vCPUs (Intel Xeon).", "r²SCAN relaxation of the glass in our DFT code, 6 runs (110 atoms): 94 to 356 s each on 16 vCPUs (AMD EPYC, Intel Xeon).", "levels of the glass in our DFT code, once with HSE06 and twice with dielectric-dependent PBE0, 6 runs (110 atoms): 266 to 454 s each on 16 vCPUs (AMD EPYC, Intel Xeon)."]}